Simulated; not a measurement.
{"formula": "C10H18N2O7Zn", "space_group": "P-1", "property": "orbital make-up of the electronic states", "method": {"name": "r²SCAN+rVV10, with Löwdin's projections of the states", "program": "our DFT code", "known_error": "In our tests on 61 crystals, our DFT code and VASP agreed within 0.05 eV on a centre and 1 point on a share nine times in ten, but another choice of orbitals often changes a share by 10 to 60% of itself, and typically moves a centre by 0.1 eV, or by 0.3 for an early metal's d and 0.7 for a metal's p."}, "notes": ["Our DFT code projects the states on free atoms' orbitals, made orthogonal by Löwdin's method, and our own script averages over energy, so counts and shares are approximate.", "A shell's centre is the mean energy of the middle 80% of its filled states, over all its element's atoms, and its marks are the means around their 10% and 90% points. Its count includes its share of the bonds, so a formally empty shell has one too.", "What a shell has below the lowest energy that is counted, as in the 2s bands of N, O and F, is left out, so its count can be short.", "In our tests against measurement (in arXiv:1505.05245 and arXiv:2007.11150), r²SCAN put the d states of Zn and Cd 1.6 to 3.2 eV too high.", "Energies are from the valence-band top, and states are counted down to −12 eV, or −17 for Zn 3d. A shell may have gaps between its marks, so its centre is a mean and needn't be a level. Weight in a distant band can pull a mark far out, and the centre too.", "The shares of the highest filled and the lowest empty state are means over any states that are degenerate with them. Those within 0.3 eV can differ, since a flatter band nearby can outweigh that state.", "The rest of the states lies in shells that aren't named, such as most elements' outer s, or in no orbital, as between the atoms. Most metals' empty p shells aren't projected on, so their neighbours' counts and shares take in part of that weight.", "The remaining notes are on the crystal's structure and ground state.", "The gap in r²SCAN+rVV10 is typically 20 to 30% too narrow, by our tests."], "structure": {"cell": {"a": 5.405, "b": 10.226, "c": 12.059, "alpha": 82.73, "beta": 87.42, "gamma": 89.81}, "sites": [["N", "2i", 0.0771, 0.0348, 0.1452], ["N", "2i", 0.2491, 0.9859, 0.606], ["H", "2i", 0.0558, 0.1479, -0.0115], ["H", "2i", 0.0125, 0.3641, 0.469], ["H", "2i", 0.0302, 0.3452, 0.3411], ["H", "2i", 0.0525, 0.6821, 0.347], ["H", "2i", 0.0454, 0.5714, 0.0454], ["H", "2i", 0.104, 0.0959, 0.4012], ["H", "2i", 0.0971, 0.9219, 0.4068], ["H", "2i", 0.1654, 0.9503, 0.1759], ["H", "2i", 0.1841, 0.1088, 0.1674], ["H", "2i", 0.164, 0.5451, 0.3939], ["H", "2i", 0.1889, 0.4771, 0.7436], ["H", "2i", 0.2808, 0.0229, 0.9926], ["H", "2i", 0.2303, 0.3488, 0.0945], ["H", "2i", 0.2506, 0.7669, 0.1001], ["H", "2i", 0.3427, 0.0709, 0.5746], ["H", "2i", 0.3397, 0.9079, 0.5764], ["H", "2i", 0.378, 0.2826, 0.4564], ["H", "2i", 0.3953, 0.721, 0.4653], ["Zn", "2i", 0.2563, 0.9642, 0.7725], ["C", "2i", 0.0023, 0.0066, 0.4364], ["C", "2i", 0.0925, 0.0454, 0.0216], ["C", "2i", 0.2137, 0.5597, 0.0909], ["C", "2i", 0.3155, 0.4359, 0.1186], ["C", "2i", 0.3434, 0.2217, 0.7846], ["C", "2i", 0.3269, 0.6699, 0.122], ["C", "2i", 0.3507, 0.7098, 0.7979], ["C", "2i", 0.3565, 0.4667, 0.7898], ["C", "2i", 0.4592, 0.3424, 0.8172], ["C", "2i", 0.4676, 0.5778, 0.8224], ["O", "2i", 0.1245, 0.3743, 0.4013], ["O", "2i", 0.1368, 0.2259, 0.7421], ["O", "2i", 0.1439, 0.7217, 0.7554], ["O", "2i", 0.154, 0.6383, 0.4063], ["O", "2i", 0.464, 0.1136, 0.8062], ["O", "2i", 0.4675, 0.8101, 0.8244], ["O", "2i", 0.4998, 0.2242, 0.4951]], "relaxed_in": "r²SCAN+rVV10", "starting_structure": "a measured one from the Crystallography Open Database"}, "values": {"filled_shells": {"N 2p": {"electrons_per_atom": 4.1, "centre_eV": -4.76, "lower_mark_eV": -7.8, "upper_mark_eV": -0.7}, "H 1s": {"electrons_per_atom": 0.5, "centre_eV": -5.54, "lower_mark_eV": -8.9, "upper_mark_eV": -2.5}, "Zn 3d": {"electrons_per_atom": 9.9, "centre_eV": -4.03, "lower_mark_eV": -5.4, "upper_mark_eV": -2.2}, "C 2p": {"electrons_per_atom": 2.7, "centre_eV": -4.45, "lower_mark_eV": -8.9, "upper_mark_eV": -0.6}, "O 2p": {"electrons_per_atom": 4.9, "centre_eV": -3.07, "lower_mark_eV": -7.2, "upper_mark_eV": -0.5}}, "shares_within_0.3_eV_of_the_valence_band_top_percent": {"O 2p": 55, "C 2p": 28, "N 2p": 9, "Zn 3d": 4, "H 1s": 1, "the rest": 3}, "shares_within_0.3_eV_of_the_conduction_band_bottom_percent": {"C 2p": 79, "O 2p": 16, "H 1s": 1, "the rest": 4}, "shares_of_the_highest_filled_state_percent": {"O 2p": 40, "C 2p": 29, "N 2p": 20, "Zn 3d": 6, "H 1s": 1, "the rest": 4}, "shares_of_the_lowest_empty_state_percent": {"C 2p": 78, "O 2p": 16, "H 1s": 1, "the rest": 5}}, "ground_state": {"method": "r²SCAN+rVV10", "program": "our DFT code", "energy_above_hull_meV_per_atom": 93, "magnetic_order": "none"}, "notes_on_the_results": {"notes": ["The remaining notes are on the crystal's structure and ground state.", "Its volume ends 6% smaller than in the measured structure from which it began. The calculation leaves out thermal and zero-point expansion."]}, "run_times": {"this_property": ["Our DFT code, r²SCAN+rVV10 single point with density of states (76 atoms, 45 k-points, 330-point k-mesh for the density of states): 3.8 min on 16 vCPUs (AMD EPYC)."]}}